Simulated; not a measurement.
{"formula": "SrRh2", "space_group": "Fd-3m", "property": "core-level shift in X-ray photoemission", "of": {"line": "Sr 3d", "reference": "strontium, in space group 225"}, "method": {"name": "r²SCAN without spin–orbit coupling, with a core electron lifted to the Fermi level on one atom in a supercell of 48 atoms, and the valence electrons relaxed (ΔSCF). Our own script subtracts the reference crystal's result", "program": "VASP 6.6.1", "known_error": "Our only tests on magnets were ten lines of Fe, Co, Ni, NiO, Co₃Sn₂S₂, CuBi₂O₄ and VN (to which r²SCAN gives moments), of which divalent Cu's lay 1.5 eV below the measured one, and the others from 0.7 below to 0.4 above, while in ionic oxides without moments most lines were about 1 eV too high."}, "notes": ["A positive shift is a higher binding energy than the reference's. The initial-state part is from the level's depth in the ground state, and the screening part is positive where the hole is screened less well than in the reference. Satellites, vibrations and surfaces are left out.", "The level's depth is from the crystal's own cell, and the screening part from two runs of the supercell with the same settings, with the hole and without. There the hole's atom is a species of its own, and the others may have softer PAW files.", "The reference was calculated at its measured structure."], "caution": "The crystal's structure or ground state is in some doubt; see the notes after the results.", "values": {"binding_energy_from_the_fermi_level_eV": 131.76, "binding_energy_shift_eV": -2.44, "initial_state_part_eV": -2.59, "screening_part_eV": 0.15, "counted_from": "the Fermi level", "reference_counted_from": "the Fermi level"}, "structure": {"origin_choice": 2, "cell": {"a": 7.694}, "sites": [["Sr", "8a", 0.125, 0.125, 0.125], ["Rh", "16d", 0.5, 0.5, 0.5]], "relaxed_in": "r²SCAN", "starting_structure": "a measured one from the Crystallography Open Database"}, "ground_state": {"method": "r²SCAN", "program": "our DFT code", "energy_above_hull_meV_per_atom": 0, "magnetic_order": "ferromagnetic"}, "notes_on_the_results": {"notes": ["The spins were started in the crystal's ferromagnetic order. The reference, strontium, is calculated with no moments allowed, so any shift includes what the moments themselves do.", "The remaining notes are on the crystal's structure and ground state.", "DFT often gives a metal weak moments that the real one lacks, so this one's may not be real."]}, "run_times": {"this_property": ["VASP, r²SCAN ground state with its core levels, 2 runs: 19 s (1 atom, 16×16×16 k-mesh) and 98 s (6 atoms, 9×9×9 k-mesh, spin-polarised) on 16 vCPUs (AMD EPYC).", "VASP, r²SCAN ΔSCF core-level binding energy from a ground state and a core-hole run, 2 runs: 12 min (48 atoms, 3×3×3 k-mesh, spin-polarised) and 13 min (27 atoms, 16 k-points) on 16 vCPUs.", "Together these used 7.1 vCPU-hours.", "Its runs, timed or not, include those on its reference."]}}